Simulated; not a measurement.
{"formula": "Fe2GeO4", "space_group": "Fd-3m", "property": "relaxed structure and ground state", "method": {"name": "r²SCAN", "program": "ABINIT 10.8.3", "in_general": "The crystal is relaxed with density functional theory in ABINIT, a plane-wave PAW code, using r²SCAN, a meta-GGA functional, with spin. DFT starts from a learned potential's guess (PET-MAD or PET-OMat) where that lies near the starting structure, and from the starting structure too where the guess goes far. A few collinear magnetic orders are tried wherever a moment survives, and the relaxation keeps the starting symmetry unless such an order lowers it. All this is at 0 K, for perfectly ordered crystals, without zero-point energy, spin–orbit coupling, a Hubbard U or long-range dispersion forces. ABINIT's PAW files are the JTH set, which was made with PBE.", "caveats": ["The ground state's runs didn't search the filling of the open d or f shell, so a state of lower energy, perhaps with a gap, may have been missed.", "With this program's PAW files, the formation energies of some oxides, nitrides and fluorides lay 0.04 to 0.07 eV per atom from another program's in tests."]}, "caution": "Some of these results are doubtful; see the notes after them.", "structure": {"origin_choice": 2, "cell": {"a": 8.387}, "sites": [["Fe", "16c", 0, 0, 0], ["Ge", "8b", 0.375, 0.375, 0.375], ["O", "32e", 0.2523, 0.2523, 0.2523]], "relaxed_in": "r²SCAN", "starting_structure": "a measured one from the Crystallography Open Database", "before_relaxation": {"space_group": "Fd-3m", "origin_choice": 2, "cell": {"a": 8.413}, "sites": [["Fe", "16c", 0, 0, 0], ["Ge", "8b", 0.375, 0.375, 0.375], ["O", "32e", 0.2534, 0.2534, 0.2534]]}}, "values": {"volume_Å3_per_atom": 10.53, "density_g_per_cm3": 5.59, "formation_energy_eV_per_atom": -1.519, "band_gap_eV": 0.0, "magnetic_order": "ferromagnetic", "net_spin_moment_μB_per_formula_unit": 8.0, "largest_atomic_spin_moment_μB": 3.46}, "measured": ["Measured at an unlisted temperature: a = 8.413 Å (Welch et al., Mineralogical Magazine, 2001; COD 9009520). The relaxed volume is 0.9% smaller. In the measured cell, the relaxed fractional coordinates put every atom within 0.02 Å of its measured place."], "notes_on_the_results": {"notes": ["Relaxed Fe₂GeO₄: space group Fd-3m, 14 atoms in the primitive cell, 10.53 Å³ per atom, 5.59 g/cm³", "Neighbours: Fe has 6 O at 2.12 Å [FeO₆ octahedron]. Ge has 4 O at 1.78 Å [GeO₄ tetrahedron]. O has 1 Ge at 1.78 Å and 3 Fe at 2.12 Å. The shortest Fe–Fe distance is 2.97 Å, Fe–Ge 3.48 Å and Ge–Ge 3.63 Å.", "Formation energy: −1.519 eV per atom, from ferromagnetic bcc Fe (space group Im-3m), Ge (space group Fd-3m) and O₂ molecules.", "Magnetism: ferromagnetic, with a net moment of 8.00 μB per formula unit (μ₀M = 1.265 T). The moments within atomic spheres, whose radii are about 0.4 of each atom's shortest bond and so grow with it, are Fe 3.46, O 0.14 μB.", "This is the lowest state found from 12 collinear starts (two more did not converge). On the structure relaxed from parallel spins, rougher runs with fewer k-points give the states these energies in meV per Fe, by the share of Fe–Fe pairs that are opposed: parallel, 0; 2/3 at 2.97 Å and 1/3 at 5.14 Å, +28; 2/3 at 2.97 Å and 2/3 at 5.14 Å, +42; no moments, +1438. With each relaxed and with the full k-points, the best other state lies 26 meV per Fe higher.", "The Fe ions lie on a symmetry axis with their d level partly filled. Uniform strains that split it led to no clearly lower state, but no run started from a Jahn–Teller distortion that alternates from ion to ion. So r²SCAN could have missed a gap that needs such a distortion, or an order of the orbitals or charges.", "Band gap (r²SCAN): none, so it is a metal. The density of states at the Fermi level, averaged over about 0.1 eV, is 0.51 per eV per atom. Its spin polarisation is 99%, in favour of the minority spin. It isn't a half-metal: the majority spin has a gap of 1.69 eV, but the Fermi level lies 0.10 eV above it."]}, "run_times": {"this_calculation": ["ABINIT, r²SCAN single point, 17 runs: from 2.2 min (14 atoms, 3×3×3 k-mesh, spin-polarised, light settings) to 3.3 h (28 atoms, 64 k-points, spin-polarised) on 16 vCPUs, summing to 8.8 h.", "The learned potential PET-OMat, finite-difference Hessian to precondition DFT's relaxation, 4 runs: from 8 s to 9 s (both of those: 14 atoms) on 4 vCPUs (Intel Xeon), summing to 33 s.", "ABINIT, r²SCAN relaxation, 3 runs (spin-polarised): from 17 min (14 atoms, 5×5×5 k-mesh, 2 steps) to 84 min (28 atoms, 36 k-points, 3 steps) on 16 vCPUs (AMD EPYC), summing to 2.1 h.", "ABINIT, r²SCAN single point, unfinished, 2 runs (28 atoms, 64 k-points, spin-polarised, light settings): 8.0 h each on 16 vCPUs (AMD EPYC).", "ABINIT, r²SCAN relaxation, with its SCF unconverged, 2 runs (14 atoms, 7×7×7 k-mesh, spin-polarised): 5.2 to 5.4 h each on 16 vCPUs (AMD EPYC).", "ABINIT, check of an input that wasn't run, unfinished: 2 s on 16 vCPUs (AMD EPYC).", "ABINIT, r²SCAN single point with band energies (14 atoms, 7×7×7 k-mesh, bands at 49 k-points, spin-polarised): 12 min on 16 vCPUs (AMD EPYC).", "Together these used 604 vCPU-hours."]}}